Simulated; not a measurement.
{"formula": "Cu2ZnIn2S5", "space_group": "Cm", "property": "point defect", "of": {"defect": "Cu vacancy", "site": ["Cu", "2a", 0.1998, 0, 0.2017]}, "method": {"name": "DD-RSH-CAM supercell at one k-point, with the atoms held where r²SCAN left them after a search in PBEsol, and corrected for its size", "program": "VASP 6.6.1, with our DFT code for the band gap and the permittivities, our DFT code for the step to the valence-band top, and pydefect 0.10.1 for the correction", "known_error": "This sort of defect wasn't checked systematically, but donors' levels deeper than 0.1 eV were 0.4 eV from measured ones on average, and anion vacancies' 0.2 eV. Any check of this hybrid's levels against measurement, here or in the notes, used r²SCAN's step from the supercell's highest filled level to the valence-band top. None was repeated with the hybrid's own step, which is used here. That step is calculated in our DFT code, and is taken to be the same in VASP."}, "notes": ["Those differ slightly, which adds to the error of any difference between the runs, and can by itself fail a check.", "The remaining notes are on the crystal's structure and ground state.", "r²SCAN puts Cu's and Ag's filled d levels too high, so such a compound's gap is typically 0.6 to 1.1 eV too narrow, and can close."], "structure": {"cell": {"a": 20.263, "b": 3.91, "c": 5.477, "beta": 105.68}, "sites": [["Cu", "2a", 0, 0, 0], ["Cu", "2a", 0.1998, 0, 0.2017], ["Zn", "2a", 0.4062, 0, 0.4154], ["In", "2a", 0.5965, 0, 0.6031], ["In", "2a", 0.8025, 0, 0.8183], ["S", "2a", 0.1005, 0, 0.3269], ["S", "2a", 0.3004, 0, 0.5311], ["S", "2a", 0.4963, 0, 0.7749], ["S", "2a", 0.7001, 0, 0.98], ["S", "2a", 0.9073, 0, 0.1755]], "relaxed_in": "r²SCAN", "starting_structure": "a calculated one from the Materials Project"}, "values": {"host_band_gap_eV": 1.67, "stable_charges": [0, -1], "transition_levels": [{"charges": "0/-1", "above_valence_band_eV": 0.81, "below_conduction_band_eV": 0.85}]}, "ground_state": {"method": "r²SCAN", "program": "our DFT code", "energy_above_hull_meV_per_atom": 12, "magnetic_order": "none"}, "notes_on_the_results": {"notes": ["Charges from +1 to −1 were calculated, in a supercell of 50 atoms whose images lie 9.5 Å apart. There, at one mean-value k-point, away from Γ, VASP relaxed seven defect structures with PBEsol, and then, with r²SCAN, the best at each charge that the defect held. A relaxation stops, often at its first step in the second functional, once it is predicted to gain under 4 meV more in the first or 8 meV in the second, and that gain is counted. One that runs out of steps may have up to 50 meV left. The size correction (after Kumagai and Oba) uses a static permittivity of 10.5 to 10.9 by axis, from our DFT code's perturbation theory with r²SCAN. That functional gives this crystal a direct gap of only 0.32 eV, so the permittivity is a rough one, from a coarse k-mesh that avoids the points of high symmetry. Of two sites it is on the one that is lowest at a charge of −1, by 0.28 eV in PBEsol. Its other charges were started only there, and on another site its levels may differ.", "VASP then ran DD-RSH-CAM on two of the defect's structures and on the perfect cell, with the atoms held. Those are the states that were stable in r²SCAN or might become so, and the hybrid hasn't tested any other charge. The valence-band top is the perfect cell's highest level, moved by DD-RSH-CAM's own step from its k-point to the true top, and the gap of 1.7 eV is DD-RSH-CAM's by our DFT code. The step from the perfect cell's highest filled level to the valence-band top is 0.42 eV, by two DD-RSH-CAM runs in our DFT code on r²SCAN's structures: the perfect supercell at its one k-point, and the crystal's own cell on a k-mesh. Having only one k-point shifts that level, usually downwards through the exact exchange, and counting the step from it cancels that error. DD-RSH-CAM's share of exact exchange falls from 100% at short range to 12% at long range, which is the inverse of the crystal's electronic permittivity, and is half way between at 0.4 Å. In our tests DD-RSH-CAM gives Cu₂O its measured gap, but makes those of CuCl, CuBr and CuI 0.5 to 0.8 eV too wide.", "As the Fermi level rises through the gap, the defect's charge goes from 0 to −1. (0/−1) lies 0.81 eV above the valence-band top and 0.85 eV below the conduction-band bottom. No positive state was found to be stable in the gap.", "Counting from the valence-band top, the study from r²SCAN's energies, in HSE06's gap of 1.2 eV, has (0/−1) shallow, about 0.088 eV from the valence-band top by a hydrogen-like model.", "At a charge of −1, its 4 nearest S (at first 2.29 to 2.33 Å away) move about 0.05 Å inwards. At a charge of 0, with one unpaired electron and 90% of the atoms' spin on one Cu, its 4 nearest S (at first 2.29 to 2.33 Å away) move about 0.05 Å inwards."]}, "run_times": {"this_property": ["Our DFT code, r²SCAN DFPT permittivity and Born charges with their ground state (10 atoms, 192 k-points, further k-points of its own for the field's response): 4.4 min on 4 vCPUs (Intel Xeon 6975P-C).", "Our DFT code, RPA@r²SCAN dielectric matrix at one q-point with its ground state (10 atoms, 6 k-points, 871 empty bands, 150 eV screening cutoff): 34 s on 16 vCPUs (AMD EPYC).", "Our DFT code, DD-RSH-CAM single point (10 atoms, 100 k-points): 4.2 min on 16 vCPUs (AMD EPYC).", "Our DFT code, r²SCAN single point (10 atoms, 48 k-points): 11 s on 4 vCPUs (Intel Xeon 6975P-C).", "Our DFT code, HSE06 single point (10 atoms, 100 k-points): 2.9 min on 16 vCPUs (AMD EPYC).", "Our DFT code, r²SCAN single point with band energies (10 atoms, 100 k-points, bands at 4 k-points): 15 s on 4 vCPUs (AMD EPYC).", "Our DFT code, r²SCAN DFPT permittivity and Born charges with their ground state (10 atoms, 48 k-points): 2.2 min on 16 vCPUs (AMD EPYC).", "Our DFT code, r²SCAN DFPT Γ-point phonons with their ground state (10 atoms, 48 k-points): 14 min on 16 vCPUs (AMD EPYC).", "pydefect, finite-size charge corrections, 8 runs: 2 to 3 s each on 4 vCPUs, summing to 21 s.", "Our DFT code, DD-RSH-CAM single point of the perfect supercell for the step to the valence-band top (50 atoms, 1 k-point): 13 s on 16 vCPUs (Intel Xeon).", "Our DFT code, DD-RSH-CAM single point with band edges for the step to the valence-band top (10 atoms, 105 k-points): 23 s on 16 vCPUs (Intel Xeon).", "Its runs, timed or not, include those on the perfect crystal, and the semilocal search for the defect's structures."]}}